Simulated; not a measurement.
{"title": "HF breaking its H–F bond, on bare Pt(111)", "sort": "an etchant's dissociation", "process": "chemical etching, by neutral molecules or atoms in a vacuum, with no ions, light or solvent", "equation": "the surface + HF(g) → F (on 1 Pt) + H (on 1 Pt)", "notation": "A star marks an atom that is bound to the rest of the solid, a dot a dangling bond, and (g) one molecule or atom in the gas.", "surface": "bare Pt(111).", "molecules": ["HF, hydrogen fluoride"], "series": [{"series": "A molecule breaks one of its bonds on a bare surface (the surface: bare Pt(111))", "what_changes": "the etchant", "here": "HF"}, {"series": "A molecule breaks one of its bonds on a bare surface (the etchant: HF)", "what_changes": "the surface and its site", "here": "bare Pt(111)"}], "method": {"slab": "The slab was cut from the bulk crystal, with 4 atomic layers. The lowest 2 are held at the bulk's places. For this record DFT relaxed all but the 32 held atoms of the slab's 64 (Pt₆₄), in a periodic cell of 11.10 by 11.10 Å at 120° (1.07 nm²) that is 22.5 Å high.", "dft": "Plane-wave PAW DFT, with a cutoff of 570 eV (around which the plane waves fade out), a 3×3 mesh of k-points centred on Γ, Gaussian smearing of 0.2 eV and a dipole correction. Each gas is one molecule in a box, at the same cutoff. Structures were converged on r²SCAN+rVV10's own forces, to 0.03 eV/Å unless a doubt says otherwise, by our optimiser, in which a learned potential only chooses the next point. Each energy is then a single point with a search for lower electronic states, magnetic ones included. The values in rev-vdW-DF2 and RPBE are such single points on r²SCAN+rVV10's structures, and not those methods' own minima or saddles. RPBE has no dispersion term, so can put a state that dispersion binds, as it does a large adsorbed molecule, far too high.", "search": "Paths were searched with the potential PET-MAD (PET-MAD-S 1.6, learned from r²SCAN without spin), with D3(BJ) added. From 1 choice of reacting atoms it relaxed 95 poses with the bonds half made, tried to climb from 1 of them to saddles, and drove the bonds from 10 other starts, and found 11 paths, repeats included. 2 of the lowest paths were then tried in DFT. The record gives one that runs downhill from the gas if there is one, and otherwise the lowest, preferring those without side reactions. Each saddle has a negative curvature in DFT, and was followed down on both sides. A lower path, or another reaction altogether, may exist. Any barrier between the gas and the path's start wasn't searched for in DFT. Beside those counts, a second search from 22 new starts, with another learned potential, offered DFT one further path. The lowest product was sought from poses of the whole gas, and then by 412 relaxations in another learned potential, with the fragments set down at random sites or as in like cases' products. DFT relaxed 4 of the forms that those searches gave. The times that are listed leave out those searches' runs on the potentials.", "zero_point_terms": "They are harmonic, from the vibrations of 4 atoms at and around the reacting bonds, with all the others held.", "warnings": "The optimiser's points go through the program's interface for dynamics, which can warn of a trajectory's energy whenever the search jumps to an unrelated structure. A real change of electronic state at a given structure shows against its single point, and is then listed as a doubt."}, "known_errors": ["This sort of step hasn't been checked against measurements. Where 17 saddles from the same search were set against experiments, mostly for small molecules on silicon and metals, r²SCAN+rVV10's energy from the gas was off by 0.38 eV on average (70% of their mean size), and too low in 16. In a related check of 14 measured bonds of H, O, Cl and I atoms to metals, r²SCAN+rVV10 overbound by a mean 12% (28% in the four with a halogen), where RPBE erred by 5%.", "In a random 44 steps with a whole barrier, a harder search from another seed moved that by a mean 0.04 eV (3%), and lowered no highest saddle by over 0.05 eV, but in two it found only a barrier 0.3 or 0.5 eV (5 or 48%) higher. Of eight with a partial or stray path, it lowered one by 1.05 eV (75% of those barriers' mean). Of 11 with no barrier, it gave a saddle in one. ", "Energies are electronic ones, extrapolated to no smearing, with no zero-point, thermal or entropy terms and no spin–orbit coupling. They hold for this slab and coverage, and the slab's size wasn't varied for this case."], "doubts": ["Some of these results are doubtful; see the notes after them."], "reacting_bonds": {"mechanism_searched": "One H–F bond parts. The halves were drawn towards open atoms of the surface, but are free to end anywhere, or to part further.", "site_and_mechanism": "with F drawn to Pt and H to Pt", "bonds_to_break": ["F65–H66"], "pairs_that_the_search_drew_together": ["Pt49–F65", "Pt50–H66"]}, "outcome": "One saddle was found on the path.", "values": [{"quantity": "barrier", "definition": "The energy of the saddle less that of the path's start.", "eV": {"r²SCAN+rVV10": 0.74, "rev-vdW-DF2": 0.78, "RPBE": 0.98}, "agreement": "The slab's 2 methods with dispersion span 0.04 eV, or 5% of r²SCAN+rVV10's value.", "zero_point_term_to_add_eV": {"r²SCAN+rVV10": -0.1}}, {"quantity": "saddle's energy from the gas", "definition": "The energy of the saddle less that of the reactants apart. It's negative where the saddle lies below the gas's level.", "eV": {"r²SCAN+rVV10": 0.5, "rev-vdW-DF2": 0.63, "RPBE": 1.02}, "agreement": "The slab's 2 methods with dispersion agree on the sign, and span 0.13 eV, or 26% of r²SCAN+rVV10's value. RPBE, without dispersion, has the same sign as r²SCAN+rVV10.", "zero_point_term_to_add_eV": {"r²SCAN+rVV10": -0.08}}, {"quantity": "reverse barrier", "definition": "The energy of the saddle less that of the path's end.", "eV": {"r²SCAN+rVV10": 0.34, "rev-vdW-DF2": 0.25, "RPBE": 0.28}, "agreement": "The slab's 2 methods with dispersion span 0.09 eV, or 26% of r²SCAN+rVV10's value.", "zero_point_term_to_add_eV": {"r²SCAN+rVV10": -0.06}}, {"quantity": "largest rise", "definition": "Each method's own largest rise from one state to a later one, between the reactants and the products, among the states that it calculated. In r²SCAN+rVV10 it's from the path's start to the saddle.", "eV": {"r²SCAN+rVV10": 0.74, "rev-vdW-DF2": 0.78, "RPBE": 1.02}, "agreement": "The slab's 2 methods with dispersion span 0.04 eV, or 5% of r²SCAN+rVV10's value.", "zero_point_term_to_add_eV": {"r²SCAN+rVV10": -0.1}}, {"quantity": "adsorption energy", "definition": "The energy of the path's start less that of the reactants apart. It's negative where the gas binds, before it reacts. Only places near the reacting sites were searched.", "eV": {"r²SCAN+rVV10": -0.24, "rev-vdW-DF2": -0.15, "RPBE": 0.05}, "agreement": "The slab's 2 methods with dispersion agree on the sign, and span 0.09 eV, or 38% of r²SCAN+rVV10's value. RPBE, without dispersion, has the opposite sign to r²SCAN+rVV10.", "zero_point_term_to_add_eV": {"r²SCAN+rVV10": 0.02}}, {"quantity": "reaction energy", "definition": "The energy of the path's end less that of the reactants apart. It's negative where the step releases energy. The product is the minimum in which this path ends, and may not be the lowest.", "eV": {"r²SCAN+rVV10": 0.16, "rev-vdW-DF2": 0.38, "RPBE": 0.74}, "agreement": "The slab's 2 methods with dispersion agree on the sign, and span 0.22 eV, or 138% of r²SCAN+rVV10's value. RPBE, without dispersion, has the same sign as r²SCAN+rVV10.", "zero_point_term_to_add_eV": {"r²SCAN+rVV10": -0.02}}], "rate_constants": {"about": "log₁₀ of rates in s⁻¹ over one saddle at one site, by harmonic transition-state theory. Each takes its method's energies, and r²SCAN+rVV10's quantum vibrations of the atoms that the zero-point terms cover, with those under 50 cm⁻¹ raised to that. The spread is that of the methods with dispersion. It isn't the whole error, since tunnelling, other paths, anharmonic motion and the other atoms' entropy are left out. None is given where a barrier is too low for the theory, or from a molecule that the method binds by under 3kT. They haven't been checked against measurements, and aren't rates of growth or etching.", "tables": [{"of": "From the gas over the saddle. It's for a free site and an ideal gas at 1 Torr, and holds while adsorbed molecules mostly desorb again. None is given where they would mostly fill the site.", "rates": [{"celsius": 25, "log10_per_second": {"r²SCAN+rVV10": -3.9, "rev-vdW-DF2": -6.1, "RPBE": -12.8}, "spread_in_decades": 2.2}, {"celsius": 250, "log10_per_second": {"r²SCAN+rVV10": -1.0, "rev-vdW-DF2": -2.2, "RPBE": -6.1}, "spread_in_decades": 1.2}, {"celsius": 600, "log10_per_second": {"r²SCAN+rVV10": 0.7, "rev-vdW-DF2": -0.1, "RPBE": -2.3}, "spread_in_decades": 0.8}]}, {"of": "From the path's start over the saddle. The molecule can desorb instead, so this doesn't rank gases by how readily they react.", "rates": [{"celsius": 25, "log10_per_second": {"r²SCAN+rVV10": 0.8, "rev-vdW-DF2": 0.0, "RPBE": null}, "spread_in_decades": 0.8}, {"celsius": 250, "log10_per_second": {"r²SCAN+rVV10": 5.2, "rev-vdW-DF2": null, "RPBE": null}}]}, {"of": "Backwards from the path's end over the saddle.", "rates": [{"celsius": 25, "log10_per_second": {"r²SCAN+rVV10": 7.6, "rev-vdW-DF2": 9.2, "RPBE": 8.7}, "spread_in_decades": 1.6}, {"celsius": 250, "log10_per_second": {"r²SCAN+rVV10": 9.7, "rev-vdW-DF2": 10.6, "RPBE": 10.3}, "spread_in_decades": 0.9}, {"celsius": 600, "log10_per_second": {"r²SCAN+rVV10": 10.8, "rev-vdW-DF2": 11.4, "RPBE": 11.2}, "spread_in_decades": 0.6}]}]}, "notes": ["A separate search over sites and conformers found no product of this equation alone that lies more than 0.05 eV below this path's."], "states": {"about": "All of these are r²SCAN+rVV10's, unless a key names another method. An atom's number is its place in the cell, and a bonded neighbour is any atom within about 1.3 times the sum of the covalent radii, which at a saddle can be a mere contact. Energies count from the surface before the step, with any arriving gas far away. An imaginary wavenumber is from DFT's curvature along a direction that the optimiser's model gave, so its size is a lower limit. Stiff vibrations are the harmonic ones above 1300 cm⁻¹, of the atoms around the reacting bonds alone. Where a molecule has no bound empty level, its LUMO is a state of its box. A d band's centre is taken from 10 eV below the Fermi level to 5 eV above. The dipole is the whole cell's, and is positive where its positive end is on top.", "in_order": [{"state": "the surface before the step", "is": "a minimum", "bonded_neighbours_Å": {"Pt49": "9 Pt at 2.78 to 2.79", "Pt50": "9 Pt at 2.78 to 2.79"}, "bader_charges_e": {"Pt49": -0.05, "Pt50": -0.05}, "work_function_eV": 5.82, "d_band_centres_from_the_fermi_level_eV": {"Pt49": -2.43, "Pt50": -2.42}, "dipole_e_Å": 0.0}, {"state": "the arriving gas", "is": "a molecule of HF", "lengths_Å": {"F65–H66": 0.92}, "stiff_vibrations_per_cm": [4095], "bonded_neighbours_Å": {"F65": "H66 0.92", "H66": "F65 0.92"}, "bader_charges_e": {"F65": -0.72, "H66": 0.72}, "homo_lumo_gap_eV": {"r²SCAN+rVV10": 9.73}}, {"state": "the path's start", "is": "a minimum", "energy_eV": -0.24, "lengths_Å": {"F65–H66": 0.94, "Pt49–F65": 2.93, "Pt50–H66": 2.56}, "stiff_vibrations_per_cm": [3750], "bonded_neighbours_Å": {"Pt49": "9 Pt at 2.77 to 2.79", "Pt50": "9 Pt at 2.77 to 2.80", "F65": "H66 0.94", "H66": "F65 0.94"}, "bader_charges_e": {"Pt49": -0.01, "Pt50": -0.12, "F65": -0.73, "H66": 0.69, "sum over the atoms from the gas": -0.04}, "work_function_eV": 6.15, "dipole_e_Å": -0.19}, {"state": "the saddle", "is": "a saddle", "energy_eV": 0.5, "lengths_Å": {"F65–H66": 1.44, "Pt49–F65": 2.08, "Pt50–H66": 1.65}, "imaginary_wavenumber_per_cm": 581, "stiff_vibrations_per_cm": [1373], "bonded_neighbours_Å": {"Pt49": "F65 2.08, 9 Pt at 2.70 to 2.88", "Pt50": "H66 1.65, 9 Pt at 2.76 to 2.86", "F65": "Pt49 2.08", "H66": "Pt50 1.65"}, "bader_charges_e": {"Pt49": 0.24, "Pt50": -0.13, "F65": -0.59, "H66": 0.3, "sum over the atoms from the gas": -0.29}, "work_function_eV": 6.11, "dipole_e_Å": -0.17}, {"state": "the path's end", "is": "a minimum", "energy_eV": 0.16, "lengths_Å": {"F65–H66": 2.96, "Pt49–F65": 1.95, "Pt50–H66": 1.54}, "stiff_vibrations_per_cm": [2320], "bonded_neighbours_Å": {"Pt49": "F65 1.95, 9 Pt at 2.80 to 2.82", "Pt50": "H66 1.54, 9 Pt at 2.76 to 2.86", "F65": "Pt49 1.95", "H66": "Pt50 1.54"}, "bader_charges_e": {"Pt49": 0.33, "Pt50": -0.02, "F65": -0.57, "H66": 0.06, "sum over the atoms from the gas": -0.51}, "work_function_eV": 6.16, "dipole_e_Å": -0.2}]}, "structures": {"about": "Positions in Å of the reacting groups and the atoms that hold them, with the vacuum along +z. The minima and saddles are r²SCAN+rVV10's. The slab is periodic in its plane, so two bonded atoms may be printed a cell apart.", "the path's start": "Pt49 0.02 6.39 12.78; Pt50 -1.38 8.80 12.80; F65 -0.35 7.08 15.61; H66 -0.70 7.71 15.02", "the saddle": "Pt49 0.05 6.28 12.84; Pt50 -1.34 8.76 12.88; F65 -0.15 6.88 14.83; H66 -0.83 8.01 14.25", "the path's end": "Pt49 0.01 6.41 12.86; Pt50 -1.39 8.84 12.91; F65 0.08 6.33 14.81; H66 -1.41 8.87 14.45"}, "notes_on_the_results": {"doubts": ["The program warned of the electronic state or energy of the surface before the step (unconfirmed nonmagnetic state).", "The program warned of the electronic state or energy of the path's start (unconfirmed nonmagnetic state).", "The program warned of the electronic state or energy of the saddle (unconfirmed nonmagnetic state).", "The program warned of the electronic state or energy of the path's end (unconfirmed nonmagnetic state)."]}, "run_times": ["search for the step's paths with the learned potential PET-MAD and D3(BJ) (66 atoms): 683 s on 16 vCPUs (AMD EPYC).", "starts for a second search with the learned potential PET-MAD and D3(BJ) (66 atoms): 121 s on 8 vCPUs (Intel Xeon).", "searches for saddles and their ends with a learned potential, and not DFT (66 atoms): 21 s on one shared H100.", "single points on a second search's paths with the learned potential PET-MAD and D3(BJ) (66 atoms): 21 s on 4 vCPUs (AMD EPYC).", "r²SCAN+rVV10 relaxation, with the learned potential PET-MAD choosing the steps, 6 runs (64 to 66 atoms): 184 to 362 s each on 16 vCPUs (AMD EPYC 9755, Intel Xeon, Intel Xeon 6975P-C).", "r²SCAN+rVV10 single point, with a search for lower electronic states, 9 runs (64 to 66 atoms): 1,555 to 3,591 s each on 16 vCPUs (AMD EPYC, AMD EPYC 9755, Intel Xeon).", "r²SCAN+rVV10 relaxation of a molecule in the DFT code, with the learned potential PET-MAD choosing the steps (2 atoms): 11 s on 8 vCPUs (AMD EPYC).", "r²SCAN+rVV10 single point of a molecule in the DFT code, with a search for lower electronic states (2 atoms): 17 s on 8 vCPUs (AMD EPYC).", "r²SCAN+rVV10 search for saddles and their ends in the DFT code, with the learned potential PET-MAD choosing the steps (66 atoms): 2,787 s on 16 vCPUs (Intel Xeon).", "rev-vdW-DF2 single point of a molecule in the DFT code, with a search for lower electronic states (2 atoms): 9 s on 8 vCPUs (AMD EPYC).", "RPBE single point of a molecule in the DFT code, with a search for lower electronic states (2 atoms): 6 s on 8 vCPUs (AMD EPYC).", "rev-vdW-DF2 single point, with a search for lower electronic states (64 atoms): 943 s on 16 vCPUs (Intel Xeon).", "RPBE single point, with a search for lower electronic states (64 atoms): 487 s on 16 vCPUs (Intel Xeon).", "rev-vdW-DF2 single points on 3 structures in the DFT code, with a search for lower electronic states (66 atoms): 1,349 s on 16 vCPUs (Intel Xeon).", "RPBE single points on 3 structures in the DFT code, with a search for lower electronic states (66 atoms): 1,743 s on 16 vCPUs (Intel Xeon).", "r²SCAN+rVV10 force constants by finite differences in the DFT code, 4 runs (64 to 66 atoms): 433 to 1,536 s each on 16 vCPUs (AMD EPYC, Intel Xeon).", "r²SCAN+rVV10 force constants by finite differences in the DFT code (2 atoms): 25 s on 8 vCPUs (AMD EPYC)."]}